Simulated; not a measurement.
{"series": "Capture at the levels of Ge_Si–V_Si in 4H-SiC", "what_changes": "the charge", "about": "These values are gathered from the members' own records, and the series may have further members that aren't given here. A pair of members is compared in the methods that have both. The methods disagree on it if two put it in opposite orders, each by more than any stated margin, and it's otherwise too close to tell if one is within that margin. Signs are counted likewise. A percentage is null where the mean size is within the margin. Agreement between methods doesn't show that they're right.", "quantities": [{"quantity": "the level above the valence band, in eV", "methods_and_checks": ["DFT, in supercells of 120 to 224 sites, with the screened hybrid HSE06, r²SCAN with 1/ε∞ of exact exchange (DD-r²SCAN), the middle-range hybrid HISS and plain r²SCAN. Each has its own band edges and its own curves, along the line between the two charges' minima. A small v is a vacancy. HSE06's levels passed their lab check, missing 55 measured ones, mostly in Si, Ge and GaN, by 0.13 eV on average (10% of the gap), while HISS's and r²SCAN's failed it. HSE06's differences within a host missed by 0.14 eV, nearly their own mean size, its only three in oxides were about 0.4 eV too shallow, and no gate oxide or silicon nitride was checked."], "members": [{"member": "(+1/0)", "note": "It lies on the hexagonal site of Si and the quasi-cubic site of Si.", "HSE06": 1.07, "DD-r²SCAN": 1.21, "HISS": 1.01, "r²SCAN": 0.99}, {"member": "(0/-1)", "note": "It lies on the hexagonal site of Si and the quasi-cubic site of Si. Its own record has further notes.", "HSE06": 2.0, "DD-r²SCAN": 2.08, "HISS": 2.03}]}, {"quantity": "the mean of the two charges' relaxation energies, in eV", "methods_and_checks": ["DFT, in supercells of 120 to 224 sites, with the screened hybrid HSE06, r²SCAN with 1/ε∞ of exact exchange (DD-r²SCAN), the middle-range hybrid HISS and plain r²SCAN. Each has its own band edges and its own curves, along the line between the two charges' minima. A small v is a vacancy. These missed their lab check: 20 in HSE06, mostly in GaN, were too large by 0.17 eV on average (53% of their mean), as an offset and not a factor, though changes within a host were good to 28%."], "members": [{"member": "(+1/0)", "note": "It lies on the hexagonal site of Si and the quasi-cubic site of Si.", "HSE06": 0.36, "DD-r²SCAN": 0.36, "HISS": 0.4, "r²SCAN": 0.32}, {"member": "(0/-1)", "note": "It lies on the hexagonal site of Si and the quasi-cubic site of Si. Its own record has further notes.", "HSE06": 0.37, "DD-r²SCAN": 0.37, "HISS": 0.42, "r²SCAN": 0.32}], "agreement": {"margin": 0.03, "all methods": {"on_each_member's_sign": {"agree": 2, "disagree": 0}, "on_each_pair's_order": {"agree": 0, "disagree": 0}}, "DD-r²SCAN against HSE06": {"on_each_member's_sign": {"agree": 2, "disagree": 0}, "on_each_pair's_order": {"agree": 0, "disagree": 0}, "mean_difference": 0.0, "mean_absolute_difference_as_percent_of_the_mean_size": 0.0, "mean_absolute_difference_in_changes_between_members_as_percent_of_their_mean_size": null}, "HISS against HSE06": {"on_each_member's_sign": {"agree": 2, "disagree": 0}, "on_each_pair's_order": {"agree": 0, "disagree": 0}, "mean_difference": 0.045, "mean_absolute_difference_as_percent_of_the_mean_size": 12.3, "mean_absolute_difference_in_changes_between_members_as_percent_of_their_mean_size": null}, "r²SCAN against HSE06": {"on_each_member's_sign": {"agree": 2, "disagree": 0}, "on_each_pair's_order": {"agree": 0, "disagree": 0}, "mean_difference": -0.045, "mean_absolute_difference_as_percent_of_the_mean_size": 12.3, "mean_absolute_difference_in_changes_between_members_as_percent_of_their_mean_size": null}}}, {"quantity": "the classical barrier to capturing an electron, in eV, where the level is in the gap and the curves give one under 2.5", "methods_and_checks": ["DFT, in supercells of 120 to 224 sites, with the screened hybrid HSE06, r²SCAN with 1/ε∞ of exact exchange (DD-r²SCAN), the middle-range hybrid HISS and plain r²SCAN. Each has its own band edges and its own curves, along the line between the two charges' minima. A small v is a vacancy. These missed their lab check: half of 16 in HSE06 were 0.12 to 2.3 eV where the measured activation energy is under 0.09, so a high one doesn't show that the real capture is slow."], "members": [{"member": "(+1/0)", "note": "It lies on the hexagonal site of Si and the quasi-cubic site of Si. HSE06's and r²SCAN's rest on an extended curve."}, {"member": "(0/-1)", "note": "It lies on the hexagonal site of Si and the quasi-cubic site of Si. Its own record has further notes."}]}, {"quantity": "the classical barrier to capturing a hole, in eV, where the level is in the gap and the curves give one under 2.5", "methods_and_checks": ["DFT, in supercells of 120 to 224 sites, with the screened hybrid HSE06, r²SCAN with 1/ε∞ of exact exchange (DD-r²SCAN), the middle-range hybrid HISS and plain r²SCAN. Each has its own band edges and its own curves, along the line between the two charges' minima. A small v is a vacancy. These missed their lab check: half of 16 in HSE06 were 0.12 to 2.3 eV where the measured activation energy is under 0.09, so a high one doesn't show that the real capture is slow."], "members": [{"member": "(+1/0)", "note": "It lies on the hexagonal site of Si and the quasi-cubic site of Si."}, {"member": "(0/-1)", "note": "It lies on the hexagonal site of Si and the quasi-cubic site of Si. Its own record has further notes."}]}]}